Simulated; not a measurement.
{"formula": "Ba2NpS6", "space_group": "P4_2/nmc", "property": "band gap", "method": {"name": "HSE06, without phonons or spin–orbit coupling", "program": "dft", "known_error": "We have no test on such magnets, and in our tests on four magnetic dioxides of actinides HSE06 missed the measured gap by 0.3 eV on average."}, "notes": ["The least direct gap is taken within one spin.", "HSE06's band edges were sought on its k-mesh, at points where the ground state's bands lie at or near their edges, and where its own levels pointed to a narrower gap. So a place that symmetry doesn't fix is usually taken from those bands, and is only rough.", "Spin–orbit coupling, which is left out, splits a partly filled f shell, and may change this gap markedly.", "Coordinates of k are in the reciprocal axes of the conventional cell.", "The remaining notes are on the crystal's structure and ground state.", "A partly filled 5f shell has several states in r²SCAN, and a calculation can end in one that is up to 0.1 eV per atom above the lowest, with another gap and another ranking of the magnetic orders.", "The ground state's moments on neptunium are the spins alone, without the orbital moments that spin–orbit coupling brings. The real moments on neptunium, and their order, may be quite different, or they may vanish.", "r²SCAN puts the filled 5f levels of neptunium too high and the empty ones too low, so the real gap may be much wider than r²SCAN's.", "r²SCAN+rVV10 can choose the wrong magnetic order, or give one to a crystal that really has none."], "caution": "Some of these results are doubtful; see the notes after them.", "values": {"band_gap_eV": 2.04, "gap_type": "indirect", "valence_top_at": "near k = (0.36, 0, 0)", "conduction_bottom_at": "M", "least_direct_gap_eV": 2.26, "least_direct_gap_at": "X", "band_gap_with_spin_orbit_eV": null}, "structure": {"origin_choice": 2, "cell": {"a": 5.427, "c": 15.737}, "sites": [["Ba", "4c", 0.75, 0.25, 0.116], ["Np", "2a", 0.75, 0.25, 0.75], ["S", "4d", 0.25, 0.25, 0.2275], ["S", "8g", 0.25, 0.559, 0.4163]], "relaxed_in": "r²SCAN+rVV10", "starting_structure": "a guess, made by putting other elements into another crystal's structure, and relaxing or resizing it with learned potentials"}, "ground_state": {"method": "r²SCAN+rVV10", "program": "dft", "energy_above_hull_meV_per_atom": 0, "band_gap_eV": 0.77, "band_gap_with_spin_orbit_eV": 0.71, "magnetic_order": "ferromagnetic", "kind_of_order_is_decided_in_this_method": false}, "notes_on_the_results": {"notes": ["Both edges belong to the majority spin.", "HSE06's state is the lower of two that were found with the d or f orbitals filled differently, by 5 meV per atom.", "HSE06 with spin–orbit coupling isn't set up here for magnets. The change that the coupling makes in r²SCAN+rVV10 would leave a gap of 1.98 eV, but what it does to this partly filled shell there needn't hold in HSE06.", "The remaining notes are on the crystal's structure and ground state.", "The magnetic order is undecided, since the lowest states are too close to rank with confidence."]}, "run_times": {"this_property": ["HSE06 single point with band energies, 2 runs (18 atoms, 16 k-points, bands at 5 k-points, spin-polarised): 8.3 to 9.0 min each on 16 vCPUs.", "PBEsol+U single point, 2 runs (18 atoms, 9 k-points, spin-polarised): 37 to 47 s each on 4 vCPUs (Intel Xeon).", "PBEsol+U search for the lowest filling of the orbitals (18 atoms, 9 k-points, spin-polarised, light settings): 12 min on 4 vCPUs (Intel Xeon).", "Together these used 5.5 vCPU-hours."]}}